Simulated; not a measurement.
{"formula": "MgCd3Te4", "space_group": "Amm2", "property": "point defect", "of": {"defect": "Ce on Cd's site", "site": ["Cd", "4e", 0.5, 0.2488, 0.249]}, "method": {"name": "r²SCAN+rVV10 supercell at one k-point, searched from several starting structures in PBEsol, corrected for its size, and set against HSE06's band edges", "program": "VASP 6.6.1, with our DFT code for the band edges and the permittivity, and pydefect 0.10.1 for the correction", "known_error": "Levels of a 4f shell weren't checked against measurement, but in r²SCAN Eu's lay 1.1 and 2.9 eV nearer the valence band, in two crystals, than an empirical model of spectra puts them; formation energies were 0.5 eV off for Schottky and Frenkel pairs, nearly all in halides, and a like calculation of neutral oxygen vacancies was 0.8 eV off."}, "notes": ["Only the nearest neighbours are listed, so longer bonds may be left out.", "The remaining notes are on the crystal's structure and ground state.", "The gap in r²SCAN+rVV10 is typically 20 to 30% too narrow, by our tests.", "With spin–orbit coupling a gap in r²SCAN+rVV10 is usually too narrow, so it needn't be nearer the real one than the gap without."], "caution": "Some of these results are doubtful; see the notes after them.", "values": {"stable_charges": null, "transition_levels": null, "formation_energy_with_fermi_level_at_valence_band_top_eV": null, "formation_energy_with_fermi_level_in_mid_gap_eV": null}, "structure": {"cell": {"a": 4.596, "b": 9.184, "c": 12.992}, "sites": [["Mg", "2a", 0, 0, 0], ["Cd", "2a", 0, 0, 0.498], ["Cd", "4e", 0.5, 0.2488, 0.249], ["Te", "2b", 0.5, 0, 0.1212], ["Te", "2b", 0.5, 0, 0.6239], ["Te", "4d", 0, 0.247, 0.8752]], "relaxed_in": "r²SCAN+rVV10", "starting_structure": "a calculated one, made by putting other elements into a structure from the Materials Project or the Crystallography Open Database and relaxing it with the learned potential PET-OMat"}, "ground_state": {"method": "r²SCAN+rVV10", "program": "our DFT code", "energy_above_hull_meV_per_atom": 2, "magnetic_order": "none"}, "notes_on_the_results": {"notes": ["Charges from +2 to −4 were calculated, in a supercell of 48 atoms whose images lie 12.2 Å apart. There, at one mean-value k-point, away from Γ, VASP relaxed 26 defect structures with PBEsol, and then, with r²SCAN+rVV10, the best at each charge that the defect held. A relaxation stops, often at its first step in the second functional, once it is predicted to gain under 4 meV more in the first or 8 meV in the second, and that gain is counted. One that runs out of steps may have up to 50 meV left. The size correction (after Kumagai and Oba) uses a static permittivity of 9.5. Of two sites it is on the one that is lowest at a charge of +2, by 0.04 eV in PBEsol. Its other charges were started only there, and on another site its levels may differ.", "The band edges are HSE06's, by our DFT code, 1.9 eV apart. Aligned by the mean electrostatic potential, HSE06's valence-band top lies 0.23 eV below r²SCAN+rVV10's, and its conduction-band bottom 0.16 eV above r²SCAN+rVV10's, whose gap is 1.52 eV with the supercell's settings. These values leave out spin–orbit coupling, which narrows the ground state's gap by 0.25 eV. Unless it is said below, a deep level stays put while those edges move, so its depth changes by that edge's shift.", "The defect's levels aren't settled, since at a charge of 0 a run didn't finish or didn't settle, and at a charge of −4 the whole cell rearranged. Started from the same rearrangement, the perfect supercell gains nothing that matters in PBEsol, so the rearrangement is the defect's own, and reaches too far for this cell.", "The study goes on without counting those runs of the defect, so none of the numbers below is settled. That leaves no calculated state at a charge of 0 and −4, though one there may be stable. It may lie far lower, so any formation energy below may be far too high, and any charge beyond those that were calculated is a guess. As the Fermi level rises through the gap, the defect's charge goes from +1 to 0. (+1/0) isn't settled: at a charge of 0, a state that holds its electron may be missing. It isn't known whether the defect can turn negative.", "At a charge of +1, with one unpaired electron and 96% of the atoms' spin on one Ce, it has 4 Te at 3.05 Å, where Cd had 4 Te at 2.82 Å.", "Formation energy, not settled: 1.36 eV with the Fermi level in mid-gap (0.41 eV at the valence-band top and 2.30 eV or less at the conduction-band bottom), under the conditions of growth that favour the defect most, with chemical potentials, counted from the elements at 0 K, of −2.80 eV for Ce and 0.00 eV for Cd, in equilibrium with elemental Cd, solid MgTe from the Materials Project and solid Ce₂Te₃ from the Materials Project. These energies put the crystal 2 meV per atom above its competing phases of other formulas, which is within the functional's error, so it is taken as level with them, which narrows the chemical potentials' range or fixes them.", "At a charge of −4 at least one starting structure didn't settle, or rearranged the whole cell, and is left out. Where Ce has a partly filled d or f shell, its levels are less sure, since r²SCAN misplaces such a shell. Spin–orbit coupling is left out, though it is strong in the f shell of Ce.", "These further numbers aren't settled. A state at a charge of −4 isn't counted, since the whole cell rearranged. If it is counted, then by r²SCAN+rVV10's own states, at +2, +1, −1, −2, −3 and −4, the uncounted state at a charge of −4 misses being stable by 3.99 eV."]}, "run_times": {"this_property": ["Our DFT code, r²SCAN single point, 2 runs (8 atoms): 6 s (32 k-points) and 13 s (128 k-points) on 4 vCPUs (AMD EPYC).", "Our DFT code, r²SCAN single point with band energies, 3 runs (8 atoms): from 6 s (32 k-points, bands at 10 k-points) to 23 s (32 k-points, bands at 63 k-points) on 4 vCPUs, summing to 42 s.", "Our DFT code, HSE06 single point with band energies (8 atoms, 45 k-points, bands at 1 k-point): 48 s on 16 vCPUs (AMD EPYC).", "Our DFT code, r²SCAN DFPT Γ-point phonons, permittivity and Born charges with their ground state (8 atoms, 54 k-points, 250-point k-mesh for the density and further k-points of its own for the field's response): 3.9 min on 4 vCPUs (AMD EPYC 9R45).", "pydefect, finite-size charge corrections, 23 runs: 1 to 3 s each on 4 vCPUs, summing to 49 s.", "Its runs, timed or not, include those on the perfect crystal, and any on an element, but not those behind its hull of competing phases."]}}